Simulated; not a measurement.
{"formula": "Cu3PS4", "space_group": "Pmn2_1", "property": "relaxed structure and ground state", "method": {"name": "r²SCANh", "program": "dft", "in_general": "The crystal is relaxed with density functional theory in a plane-wave PAW code, using r²SCANh, a hybrid of r²SCAN with a tenth of exact exchange, with spin. DFT starts from a learned potential's guess (PET-MAD or PET-OMat) where that lies near the starting structure, and from the starting structure too where the guess goes far. A few collinear magnetic orders are tried wherever a moment survives, and the relaxation keeps the starting symmetry unless such an order lowers it. All this is at 0 K, for perfectly ordered crystals, without zero-point energy, spin–orbit coupling, a Hubbard U or long-range dispersion forces. Here r²SCAN relaxes each crystal first and searches its magnetic orders. r²SCANh then relaxes it again on a coarser k-mesh, and its energy is corrected to the usual mesh by the change that r²SCAN shows between the two. That leaves an error of about 2 meV per atom in an insulator, and up to 20 in a metal. Where both functionals give a crystal no moments and a gap of over 0.15 eV, and r²SCAN shows that the coarser mesh displaces its structure, that is corrected in the same way."}, "values": {"volume_Å3_per_atom": 17.21, "density_g_per_cm3": 4.22, "formation_energy_eV_per_atom": -0.415, "band_gap_eV": 2.19, "least_direct_gap_eV": 2.27, "magnetic_order": "none"}, "structure": {"cell": {"a": 7.236, "b": 6.296, "c": 6.043}, "sites": [["Cu", "2a", 0, 0.1497, 0], ["Cu", "4b", 0.2466, 0.3239, 0.4918], ["P", "2a", 0, 0.8247, 0.5026], ["S", "2a", 0, 0.1324, 0.6217], ["S", "2a", 0, 0.8198, 0.1603], ["S", "4b", 0.2351, 0.6688, 0.6167]], "relaxed_in": "r²SCANh", "starting_structure": "a measured one from the Crystallography Open Database", "before_relaxation": {"space_group": "Pmn2_1", "cell": {"a": 7.282, "b": 6.339, "c": 6.075}, "sites": [["Cu", "2a", 0, 0.1475, 0], ["Cu", "4b", 0.2456, 0.3216, 0.489], ["P", "2a", 0, 0.8234, 0.5016], ["S", "2a", 0, 0.1281, 0.6193], ["S", "2a", 0, 0.8175, 0.1601], ["S", "4b", 0.233, 0.668, 0.6119]]}}, "measured": ["Measured at an unlisted temperature: a = 7.282 Å, b = 6.339 Å and c = 6.075 Å (Zeitschrift für Kristallographie 217, 51, 2002; COD 8104123). The relaxed volume is 1.8% smaller. In the measured cell, the relaxed fractional coordinates put every atom within 0.03 Å of its measured place."], "notes_on_the_results": {"notes": ["Relaxed Cu₃PS₄: space group Pmn2_1, 16 atoms in the primitive cell, 17.21 Å³ per atom, 4.22 g/cm³", "Neighbours: Cu1 has 4 S (2 at 2.29 and 2 at 2.34 Å) [CuS₄ tetrahedron]. Cu2 has 4 S at 2.27 to 2.30 Å [CuS₄ tetrahedron, angles 105 to 114°]. P has 4 S (2 at 2.07 and 2 at 2.08 Å). S1 has 1 P at 2.07 Å and 3 Cu at 2.29 Å. S2 has 1 P at 2.07 Å and 3 Cu (2 at 2.28 and 1 at 2.29 Å). S3 has 1 P at 2.08 Å and 3 Cu (1 at 2.27, 1 at 2.30 and 1 at 2.34 Å). The shortest Cu–Cu distance is 3.50 Å.", "Formation energy: −0.415 eV per atom, from fcc Cu (space group Fm-3m), black P (space group Cmce; measured enthalpies usually start from red P or else from white P, which lies higher) and orthorhombic S₈ (space group Fddd).", "Magnetism: no moments.", "r²SCAN had relaxed the crystal to 17.14 Å³ per atom.", "Band gap (r²SCANh): 2.19 eV, indirect, from the zone-boundary point k = (0, 0.5, 0) to a point near k = (0, 0, 0.4). The least direct gap is 2.27 eV, at Γ. On this structure r²SCAN's gap is 1.49 eV, and its least direct gap is 1.56 eV. Here k is in the reciprocal axes of the conventional cell."]}, "run_times": {"this_calculation": ["r²SCAN single point, 4 runs (16 atoms): from 12 s (3×3×3 k-mesh) to 64 s (192 k-points) on 4 vCPUs, summing to 1.8 min.", "r²SCAN relaxation (16 atoms, 36 k-points, 5 steps): 13 s on 4 vCPUs (AMD EPYC).", "r²SCANh relaxation (16 atoms, 3×3×3 k-mesh, 5 steps): 6 s on one H100 GPU.", "r²SCAN single point with band energies, 2 runs (16 atoms, 36 k-points): 39 s (bands at 72 k-points) and 65 s (bands at 27 k-points) on 4 vCPUs.", "r²SCANh single point with band energies (16 atoms, 54 k-points, bands at 3 k-points): 35 s on 16 vCPUs (AMD EPYC).", "Together these used 24 vCPU-minutes and 6 s of an H100."]}}